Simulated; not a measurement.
{"formula": "CrIrSbO6", "space_group": "P4_2nm", "property": "Bader charges", "method": {"name": "r²SCAN+U (U = 1 eV on Cr), with Bader's analysis of the density", "program": "our DFT code", "known_error": "In our tests on over 100 crystals, our DFT code's and VASP's mean charges of an element differed by 0.01 e in the median, and by about 0.3 e at most, in perchlorates, where our DFT code's match a calculation with all the electrons."}, "notes": ["A Bader charge is not an oxidation state: in a salt it's usually smaller, and in an alloy it also counts how the atoms share the space.", "Our own script averages the atoms' charges, and gives any maximum of the density on a bond between two like atoms of a non-metal or metalloid to those atoms.", "The values leave out spin–orbit coupling.", "The remaining notes are on the crystal's structure and ground state.", "The magnetic orders were compared without spin–orbit coupling, which is strong on Ir, and can change which is lowest.", "r²SCAN+U can choose the wrong magnetic order, or give one to a crystal that really has none."], "caution": "The crystal's structure or ground state is in some doubt; see the notes after the results.", "structure": {"cell": {"a": 4.565, "c": 9.314}, "sites": [["Cr", "2a", 0, 0, 0], ["Ir", "2a", 0, 0, 0.3341], ["Sb", "2a", 0, 0, 0.6671], ["O", "4c", 0.1926, 0.1926, 0.1642], ["O", "4c", 0.1951, 0.1951, 0.5014], ["O", "4c", 0.1948, 0.1948, 0.8353]], "relaxed_in": "r²SCAN+U (U = 1 eV on Cr)", "starting_structure": "a calculated one from the Alexandria database"}, "values": {"mean_charges_e": {"Cr": 1.95, "Ir": 1.86, "Sb": 3.05, "O": -1.14}, "mean_basin_volumes_Å3": {"Cr": 7.6, "Ir": 12.1, "Sb": 9.2, "O": 11.4}}, "ground_state": {"method": "r²SCAN+U", "program": "our DFT code", "energy_above_hull_meV_per_atom": 35, "magnetic_order": "ferrimagnetic"}, "notes_on_the_results": {"notes": ["The remaining notes are on the crystal's structure and ground state.", "The crystal has moments on Ir, which has no U, and in our tests on such compounds the gap in r²SCAN+U was typically a third of HSE06's."]}, "run_times": {"this_property": ["Our DFT code, r²SCAN+U single point with Bader charges (18 atoms, 196 k-points, spin-polarised): 79 s on 4 vCPUs (Intel Xeon)."]}}